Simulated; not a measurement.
{"formula": "ZrV6Sn4", "space_group": "R-3m", "property": "a calculation that gave no result", "of": {"calculation": "magnetocrystalline anisotropy", "settings": {"functional": "r2SCAN", "self-consistent": false}}, "method": {"name": "magnetocrystalline anisotropy, for the crystal as relaxed in r²SCAN", "program": "dft"}, "notes": ["The remaining notes are on the crystal's structure and ground state.", "r²SCAN can give a metal moments that are too large, or that the real one lacks, and can choose the wrong order."], "caution": "The crystal's structure or ground state is in some doubt; see the notes after the results.", "structure": {"cell": {"a": 5.504, "c": 21.868}, "sites": [["Zr", "3a", 0, 0, 0], ["V", "18h", 0.1528, 0.8472, 0.4391], ["Sn", "6c", 0, 0, 0.13], ["Sn", "6c", 0, 0, 0.3295]], "relaxed_in": "r²SCAN", "starting_structure": "a calculated one from the Open Quantum Materials Database"}, "ground_state": {"method": "r²SCAN", "program": "dft", "energy_above_hull_meV_per_atom": 39, "magnetic_order": "ferrimagnetic", "kind_of_order_is_decided_in_this_method": false}, "notes_on_the_results": {"notes": ["The anisotropy is not settled, since the spins' response to spin–orbit coupling comes out unstable. An unstable response may be the method's fault, or the calculated collinear order may be no minimum.", "The remaining notes are on the crystal's structure and ground state.", "The magnetic order is undecided, since the lowest states are too close to rank with confidence.", "In its magnetic order, a distortion strains the crystal by up to 0.4% and shifts atoms by up to 0.03 Å, which is averaged out in the structure that is given."]}, "run_times": {"this_calculation": ["r²SCAN single point with force-theorem magnetic anisotropy, stopped by an error, 3 runs (11 atoms, 192 k-points, spin-polarised): 65 s to 2.2 min each on 16 vCPUs (AMD EPYC), summing to 4.5 min."]}}